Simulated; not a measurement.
{"formula": "Cs2CoSe2", "space_group": "Ibam", "property": "lattice thermal conductivity", "of": {"temperature_K": 300}, "method": {"name": "the phonons' Boltzmann equation by relaxation times, with three-phonon and isotope scattering but none by spins, and wave-like tunnelling between branches, on forces from r²SCAN+rVV10", "program": "The DFT code and phono3py 4.13, with our own scripts for the force constants", "known_error": "In our tests near 300 K, some in PBEsol, crystals that were too anharmonic for this method or had imaginary modes came out at 0.3 to 4 times the measured value."}, "notes": ["The crystal is taken as perfectly ordered, and any mixing of its elements on one kind of site, as in a solid solution, would usually lower the conductivity, and greatly if their masses differ widely.", "The forces are those of the antiferromagnetic state that was calculated, at 0 K. Heat that the spins carry is left out, and so is their scattering of phonons. That scattering would lower the lattice's part, above all where the spins are disordered. In our test at 300 K, MnF₂, MnO and MnTe, and NiO and Fe₂O₃ with a U, came out at 0.7 to 1.4 times their measured conductivities, but Cr₂O₃ at 3.4 times.", "Wavevectors q are in the reciprocal axes of the conventional cell. After ≡ comes the shortest equivalent one.", "The remaining notes are on the crystal's structure and ground state.", "Without a U, the gap in r²SCAN+rVV10 of a compound with moments on an open d shell can be several times too narrow.", "r²SCAN+rVV10 can choose the wrong magnetic order, or give one to a crystal that really has none."], "caution": "Some of these results are doubtful; see the notes after them.", "structure": {"cell": {"a": 7.385, "b": 14.222, "c": 6.523}, "sites": [["Cs", "8j", 0.1642, 0.3513, 0], ["Co", "4a", 0, 0, 0.25], ["Se", "8j", 0.1698, 0.0936, 0]], "relaxed_in": "r²SCAN+rVV10", "starting_structure": "a calculated one from the Materials Project"}, "values": {"conductivity_W_per_m_K": null}, "ground_state": {"method": "r²SCAN+rVV10", "program": "dft", "energy_above_hull_meV_per_atom": 0, "magnetic_order": "antiferromagnetic"}, "notes_on_the_results": {"notes": ["The conductivity isn't settled, since the fitted force constants give imaginary phonons, among them one of 3i cm⁻¹ at q = (0, 2/3, 0) (in the Brillouin zone of Ibam), moving the atoms mostly along c, with 52% of its kinetic energy on Cs, 35% on Se and 13% on Co, which may be the fit's error or a real instability.", "With the imaginary modes simply left out, phono3py gives 0.97 W/(m K) at 300 K, as a mean over directions, with principal values from 0.50 to 1.6. That is by relaxation times and tunnelling, and without four-phonon scattering. It may be far off, and counts as no value. In our test in DFT, five real crystals with modes of up to 110i cm⁻¹ came out at 0.3 to 1.9 times their measured conductivities.", "Its harmonic spectrum, by frozen waves, leaves it unsettled whether any mode is imaginary. The lowest came out at 3i cm⁻¹ at the zone-boundary point q = (0, 0, 1) ≡ (0, 1, 0)."]}, "run_times": {"this_property": ["Drawing of randomly displaced supercells: 2 s on 4 vCPUs (AMD EPYC).", "r²SCAN+rVV10 single point, 68 runs (spin-polarised): from 33 s (60 atoms, 3 k-points) to 4.1 min (100 atoms, 6 k-points) on 16 vCPUs (AMD EPYC), summing to 93 min.", "PBEsol+U single point, 4 runs (20 atoms, spin-polarised): from 15 s (8 k-points, light settings) to 22 s (18 k-points) on 4 vCPUs (AMD EPYC), summing to 75 s.", "PBEsol+U single point (20 atoms, 64 k-points, spin-polarised): 17 s on 16 vCPUs (AMD EPYC).", "PBEsol+U search for the lowest filling of the orbitals, 2 runs (20 atoms, 4 k-points, spin-polarised, light settings): 20 to 50 s each on 4 vCPUs (AMD EPYC).", "PBEsol+U relaxation (20 atoms, 18 k-points, spin-polarised, 5 steps): 15 s on 16 vCPUs (AMD EPYC).", "PBEsol+U single point with band energies, 3 runs (20 atoms, 64 k-points, spin-polarised): from 21 s (bands at 10 k-points) to 45 s (bands at 36 k-points) on 16 vCPUs (AMD EPYC), summing to 96 s.", "PBEsol+U DFPT permittivity and Born charges with their ground state (20 atoms, 24 k-points, further k-points of its own for the field's response, spin-polarised): 3.0 min on 16 vCPUs (AMD EPYC).", "phono3py, harmonic phonons, after a fit of force constants to given forces (10 atoms, 990 q-points): 44 s on 16 vCPUs (AMD EPYC).", "phono3py, phonon Boltzmann transport by relaxation times with three-phonon scattering, after a fit of force constants to given forces (10 atoms, 990 q-points): 2.5 min on 16 vCPUs (AMD EPYC).", "Together these used 27 vCPU-hours."]}}